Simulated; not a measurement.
{"film": "Ir", "face": "Ir(111)", "precursor": "Ir(EtCp)(chd)", "co_reactants": ["O2", "H2"], "abbreviations": {"EtCpH": "1-ethylcyclopentadiene, C7H10", "EtCp": "ethylcyclopentadienyl, C7H9", "chd": "1,3-cyclohexadiene, C6H8", "C6H6": "benzene, C6H6"}, "about": "A calculated cycle of thermal atomic layer deposition (ALD), in growth on one face of the film itself, so it says nothing of nucleation on another material. Its values are calculated, and use a measurement only where they say so. The precursor and the process may never have been tried, and volatility wasn't calculated. * marks an adsorbed species, (g) a gas and (s) a solid. Formulas show which atoms are joined, and no multiple bonds.", "caveat": "In rev-vdW-DF2's tests of this slab with Cl, CO and an adatom, a finer k-mesh than the energies' moved an energy of adsorption by up to 0.02 eV (1.0%), a wider cell (where the site was the same) by 0.05 eV (2.3%), and more held layers by 0.06 eV (2.9%), where the percentages are of those energies' mean size.", "series": ["Thermal ALD on Ir(111) with O2 and then H2, in which the metal's precursor changes", "Thermal ALD on Ir(111) from Ir(EtCp)(chd), in which the co-reactant changes", "Thermal ALD from Ir(EtCp)(chd) and O2 and then H2, in which the film or its face changes"], "conditions": "Ir(EtCp)(chd) at 10 Pa for 2 s, then O2 at 100 Pa for 10 s, then H2 at 100 Pa for 10 s, each followed by 5 s in vacuum.", "method": {"slab": "The slab was cut from the crystal at rev-vdW-DF2's lattice (a = 3.859 Å), and is 11.1 Å thick, with its lowest 67% of atoms held.", "dft": "Plane-wave PAW DFT in our DFT code. Each adsorbed fragment and each step was calculated alone on a slab about 11 to 14 Å wide. Learned potentials proposed poses and paths, and rev-vdW-DF2 gave the structures and the adsorbates' harmonic vibrations. r²SCAN+rVV10, optB88-vdW and RPBE are single points on those. optB88-vdW is close kin to rev-vdW-DF2, so their agreement shows little. RPBE has no dispersion, and can leave a molecule unbound on those structures, which acts as a false barrier to its landing, so its kinetics means little for bulky precursors.", "network": "The steps were listed by rule: the loss of each ligand, the scissions of small fragments, chosen transfers of H and of ligands, and the ways to volatile products. A step outside that list may be faster. A metal complex or silane that any of our cycles doses is taken only in the pose in which it lands, even where a step makes it on the face. Some have a form that is lower by 0.2 to about 2 eV, so such a step can be far too slow. A larger ligand breaks down only by the one or two routes that a rough search with the learned potential PET-MAD found easiest, and takes H in one order. That choice matters: for one Ru precursor, adding other cycles' carbon fragments cut the growth 7 to 600 times, and the precursor's own deposition thousands of times.", "rates": "Harmonic transition-state theory, on the adsorbates' own modes less a saddle's lowest, with those under 50 cm⁻¹ raised to that, and ideal gases with their full entropy. There's no tunnelling, and equivalent paths count once. Diffusion and a molecule's landing in its adsorbed state are assumed to have no barrier. An atom joins or leaves a solid, with no barrier, as a bare adatom. On a flat face a lone one usually lies well above the solid, so the last ligand may leave more easily at a real step or island. A metal atom can also do so with one of the face's O, as at a kink, and in a further run with one halogen. Either can give etching, which may or may not be real. Where DFT's layers of a compound film's own elements, or of Al or Zn, gather into islands, atoms also pass straight between those and the solids, which can speed etching as well as growth, though a step's values are a lone adatom's. Other atoms first have to leave theirs.", "simulation": "Our own mean-field rate equations, with 15 sites a nm² and nothing fitted to measurements, ran from the clean face for up to 100 cycles. Residues can go on building up for thousands, so even a growth that isn't marked as still changing may later fall, or stop. By-products never return, one with a metal, Si or B but no C or H leaves no faster than its vapour pressure in that functional allows (where it isn't also a reactant, and the calculated solids and 100 Pa of O2 can make it up; RPBE's is often many powers of ten above the others', and can give false etching), and the face keeps its structure. In a cycle, residues stay on top and block the face, and a solid that their chemical potentials favour is only noted. The precursor was also run by itself, on the steps that all its cycles on this face share, and once more with its metal's carbides, nitrides, oxides and phosphides free to grow and one atomic layer of the film within reach. Any carbon of its own can also become graphite, with no barrier, in a third such run, and in no other. In those three its own O, and its N except on a nitride, are crowded as its other fragments are. No other solid has a surface of its own, so the model can miss the growth of an oxide that ends a real window. The cycles ended sooner only where they repeated exactly, or were very slow to integrate. Any others are marked as still changing if their deposit varied by over 5% plus 0.005 atoms a nm² in the last 30, unless they swing. A swing's mean can depend on the time steps. Bare foreign adatoms that are under 1e-20 a site name no solid, unless the face also holds islands of them, or bare carbon chains.", "crowding": "A fragment's binding weakens as in DFT's layers of it, or of one with the same two or more atoms other than H, and steeply beyond the densest, which a small cell can make too sharp for a large ligand. Any other, and NH3, is raised by the layer's spreading pressure times its van der Waals footprint, and if it's volatile by at most its binding. Any attraction in DFT's layers is left out, unless single atoms gather into islands. A gas with a calculated vapour pressure counts as volatile above 1e-4 Pa, a sharp switch that can itself start or stop the growth. Only this cycle's own layers lend their curves, so another cycle on this face may crowd the same fragment differently. A molecule that may lie on top of the layer takes almost no room, so one that evaporates slowly can pile up past a layer. A metal complex's saddle is raised as its reactants are, and any other by the mean of its two sides. There are no hydrogen bonds between unlike species, so NH3 and H2O are hindered too much. In 5678 of our rev-vdW-DF2 calculations of a fragment or a saddle in a layer of another, made after this rule was chosen, the mean rise was 0.52 eV, and 0.80 eV by this rule, whose mean error was 0.50 eV (77% of the rises' mean size). 40% of those layers were of O, CO, Cl or F, and 75% on pure metals. A full layer can jam, since a step's products need their whole size in it, which can give a false lack of growth. Growth can be very sensitive to those sizes: making one residue 7% smaller cut one cycle's a hundredfold, and giving fragments that differ only in H their own sizes, in place of one, moved some onsets by over 200 K, in several functionals alike. The model also assumes that H crowds only H, that bare metal atoms crowd only each other, that a co-reactant's own O, N, halogen, Si, B, Al or Zn species crowd only each other (but for O beside a halide or oxide precursor), and that all the rest crowd each other. In DFT's layers those groups do crowd each other. The assumption stands in for a real layer's defects and for reactions on top of it, so the groups' amounts can add up to more than a real face holds. One further run has a single group. Where a layer was calculated in two cells, and its lone fragment binds more strongly in the wider one than in the narrower, that gain is left out, as is any smaller repulsion."}, "checks_against_measurements": ["This model missed our pass mark against published processes (70% of each outcome right, and temperatures within 50 K, better than guessing their median and 75% in order). So did an earlier version, whose cases guided its changes. It ran at its own doses, on flat faces, and is fitted to no case, but wasn't built blind to any. Growth counted, self-limited or not, at any temperature that the paper tried, unless one foreign solid stayed favoured. The figures are rev-vdW-DF2's. Its new cases are too few for a pass. Of 6 processes that grew the metal, it grew it in 3, but all of those are just old cases with one more dose. In 6 that grew an oxide or a nitride, it grew no metal, but nothing else either. For 7 precursors, its temperatures of decomposition were a mean 219 K from the published ones (42% of the absolute temperature; +162 K with its sign), or 120 K (23%; +40 K) if their carbon can become graphite, against 85 K for guessing their median. Many of the published ones are only upper bounds, and one is disputed. On the old cases, which are no test of the changes, it grew the metal in 19 of the 24 that did (RPBE in 4, and rev-vdW-DF2 in 2 if every adsorbate crowds every other), and wrongly in 3 of the 11 that didn't. It was off by 78 K (16%; +58 K) in 18 lowest reported temperatures of growth, against 47 K for guessing, and by 267 K (50%; +255 K) in 8 of decomposition, or 126 K (24%; +37 K) with graphite, against 86 K. Temperatures outside 50 to 650 °C count as those ends, and without graphite 9 of the 15 precursors didn't decompose below 650 °C. Most of the processes that grew the metal burn the ligands of Ru, Rh or Ir, and none confirms the model's growth from a chloride, or of a silicide or an aluminide.", "Against the tabulated enthalpies of 26 whole reactions of 12 precursors (halides, carbonyls and RuO₄), for each molecule of precursor, the mean absolute error was 1.57 eV (47% of the mean size) in rev-vdW-DF2, 1.59 (47%) in r²SCAN+rVV10, 1.94 (57%) in optB88-vdW and 1.76 (52%) in RPBE. Every one was too far uphill in every method, so the methods' spread doesn't show this error. VASP repeated three of them in all but RPBE, and was a further 0.05 to 0.36 eV uphill (2% to 13% of the error). In rev-vdW-DF2, 93 differences between them of over 0.3 eV (5.1 on average) were 15% off, and 95% had the right sign. So rev-vdW-DF2 missed our pass mark (0.5 eV and 15%). For 3 that burn two precursors' ligands, the mean absolute error was 5.53 eV (8.9% of the mean size) in rev-vdW-DF2, 4.46 (7.1%) in r²SCAN+rVV10, 5.67 (9.1%) in optB88-vdW and 4.88 (7.8%) in RPBE. So rev-vdW-DF2 missed our pass mark (the same).", "Against 15 barriers of small molecules on Ru, Rh, Ir and NiAl, derived from measurements (three are those of functionals that match molecular beams, one of them RPBE), the mean absolute error was 0.41 eV (46% of the mean size) in rev-vdW-DF2, 0.50 (55%) in r²SCAN+rVV10, 0.35 (39%) in optB88-vdW and 0.16 (18%) in RPBE. On average rev-vdW-DF2 put the 7 from the gas 0.56 eV (77%) too low, the 5 splittings on the surface 0.29 eV (31%) too low and the 3 recombinations 0.28 eV (22%) too high. In rev-vdW-DF2, 29 differences between them of over 0.2 eV (0.87 on average) were 58% off, and 86% had the right sign. So rev-vdW-DF2 missed our pass mark (0.2 eV and 25%, with differences under 50% off and 85% right in sign). RPBE met it. Trends between faces are barely tested. No measured case had a halogen, a precursor or a large ligand, or was on Mo or a silicide.", "Against 9 binding energies of H, O and small molecules on Ru, Rh and Ir, derived from measurements, the mean absolute error was 0.33 eV (29% of the mean size) in rev-vdW-DF2, 0.49 (43%) in r²SCAN+rVV10, 0.33 (29%) in optB88-vdW and 0.29 (25%) in RPBE. In rev-vdW-DF2, all of them were too strong. RPBE's error is mostly that of NH₃ and two alkanes, which it binds too weakly or not at all. In rev-vdW-DF2, 7 differences between them of over 0.2 eV (0.61 on average) were 25% off, and 100% had the right sign. So rev-vdW-DF2 missed our pass mark (0.2 eV and 25%, with differences under 50% off and 85% right in sign). Trends between faces are barely tested. No measured case had a halogen, a precursor or a large ligand, or was on Mo or a compound."], "this_network": {"fragments": 116, "steps": {"with a saddle": 200, "with no saddle on their lowest proposed path": 1, "with an estimated top": 6, "left out for want of a value": 1}, "layers": 12, "left_out": ["CH3CH* + O* → CH3C* + OH*"]}, "how_steps_are_given": "Each functional's list is the reaction energy and the barrier (electronic, in eV), and log10 of the rate constant per second at 200, 300 and 400 °C. All are for the bare face, and count from reactants that lie apart, so crowding changes them. A rate is the constant times each reactant's coverage, and a landing's is for one site at its dose's pressure. The bonds and the prefactor are rev-vdW-DF2's, and the prefactor goes with the electronic barrier at 300 °C. The lists of fastest steps rank only scissions, chosen transfers and desorption, and not additions or most other reverse steps, which may be faster.", "cycle": {"simulation": "rev-vdW-DF2's at 325 °C", "outcome": "self-limited growth", "its last cycle's balance for each Ir atom, to two figures, without traces but with side reactions, which an endless supply of gas can make huge": "1.1 Ir(EtCp)(chd)(g) + H2(g) + 18 O2(g) → Ir(s) + 0.094 IrO3(g) + 0.14 C6H6(g) + 13 CO2(g) + 9.9 H2O(g)", "route": "One closed route along that cycle's net flows, for one unit of Ir. Others run beside it, so its net reaction needn't be the balance. On balance this route takes up no H2.", "net": {"reaction": "Ir(EtCp)(chd)(g) + 69/4 O2(g) → Ir(s) + 13 CO2(g) + 17/2 H2O(g)", "electronic energy, and free energy at 200, 300 and 400 °C with each gas at 1 bar, in eV": {"rev-vdW-DF2": [-72.08, -73.65, -74.07, -74.49], "r²SCAN+rVV10": [-71.38, -72.95, -73.36, -73.79], "optB88-vdW": [-72.14, -73.71, -74.13, -74.55], "RPBE": [-71.07, -72.64, -73.06, -73.48]}, "agreement": "The functionals agree on the sign at 300 °C, where they differ by up to 1.07 eV, or 1% of its mean size.", "by_other_methods": {"about": "Enthalpy at 298 K, partly from measurement. The gases and the solid's free atoms are in each method, in Gaussians, with rev-vdW-DF2's vibrations. The atoms condense by their elements' measured enthalpies of sublimation (CRC Handbook, 2000), and a compound forms from its elements in rev-vdW-DF2. It has no spin–orbit coupling, whose lowering of a heavy atom would put deposition further downhill. No rate or simulation uses it. Against the tabulated enthalpies of 12 reductions of gaseous halides and oxides by H₂, the mean absolute error was 0.46 eV (20% of the mean size) in ωB97M-V, 0.55 (23%) in ωB97M(2) and 0.35 (15%) in CCSD(T). So ωB97M-V missed our pass mark (0.5 eV and 15%). On the 26 reactions by which the slabs' methods were checked, the mean absolute error was 0.72 eV (21% of the mean size) in ωB97M-V, 0.85 (25%) in ωB97M(2) and 0.32 (9.4%) in CCSD(T). On the 3 that burn ligands, the mean absolute error was 1.68 eV (2.7% of the mean size) in ωB97M-V, 1.68 (2.7%) in ωB97M(2) and 0.32 (2.1%) in CCSD(T) (on the 1 that gave a value). No scored case had Rh or Ir.", "enthalpy_at_25_°C_eV": {"CCSD(T)": -75.81, "ωB97M-V": -74.62, "ωB97M(2)": -74.19}}}, "doses": [{"dose": "Ir(EtCp)(chd)", "sum": "Ir(EtCp)(chd)(g) → Ir(s) + CCHCHC(C)CHC* + CCHCHCHC* + 11/2 H2(g) + C*", "steps": [{"step": "Ir(EtCp)(chd)(g) → Ir(EtCp)(chd)*", "rev-vdW-DF2": [-1.29, 0.0, 3.6, 3.6, 3.5], "r²SCAN+rVV10": [-1.71, 0.0, 3.6, 3.6, 3.5], "optB88-vdW": [-1.39, 0.0, 3.6, 3.6, 3.5], "RPBE": [0.55, 0.55, -7.9, -6.9, -6.1]}, {"step": "Ir(EtCp)(chd)* → Ir(chd)* + (EtCp)*", "note": "Its top is the highest of several saddles.", "rev-vdW-DF2": [-2.9, 0.42, 9.3, 9.9, 10.4], "r²SCAN+rVV10": [-3.12, 0.38, 9.8, 10.3, 10.7], "optB88-vdW": [-2.75, 0.55, 8.0, 8.8, 9.4], "RPBE": [-2.21, 1.06, 2.5, 4.3, 5.6], "bonds_at_the_saddle": "Ir–C 2.13 Å", "log10_prefactor": 13.6}, {"step": "Ir(chd)* → Ir(cyclo[CH2CHCHCHCHCH])* + H*", "rev-vdW-DF2": [-0.08, 0.57, 8.1, 8.8, 9.4], "r²SCAN+rVV10": [-0.14, 0.59, 7.8, 8.7, 9.2], "optB88-vdW": [-0.04, 0.58, 8.0, 8.8, 9.3], "RPBE": [0.04, 0.87, 4.9, 6.2, 7.2], "bonds_at_the_saddle": "C–H 1.53 Å", "log10_prefactor": 13.9}, {"step": "(EtCp)* → cyclo[C(CHCH3)CHCHCHCH]* + H*", "rev-vdW-DF2": [-0.56, 0.42, 9.7, 10.3, 10.8], "r²SCAN+rVV10": [-0.69, 0.35, 10.5, 10.9, 11.3], "optB88-vdW": [-0.5, 0.51, 8.7, 9.5, 10.0], "RPBE": [-0.36, 0.56, 8.2, 9.0, 9.7], "bonds_at_the_saddle": "C–H 1.39 Å", "log10_prefactor": 14.0}, {"step": "Ir(cyclo[CH2CHCHCHCHCH])* → Ir* + cyclo[CH2CHCHCHCHCH]*", "rev-vdW-DF2": [0.1, 0.68, 4.5, 5.6, 6.4], "r²SCAN+rVV10": [0.0, 0.62, 5.2, 6.2, 6.9], "optB88-vdW": [0.19, 0.78, 3.5, 4.8, 5.7], "RPBE": [0.91, 1.55, -4.7, -2.0, -0.1], "bonds_at_the_saddle": "Ir–C 2.31 Å", "log10_prefactor": 11.6}, {"step": "cyclo[C(CHCH3)CHCHCHCH]* → cyclo[C(CHCH2)CHCHCHCH]* + H*", "rev-vdW-DF2": [-0.11, 0.69, 6.5, 7.6, 8.4], "r²SCAN+rVV10": [-0.17, 0.67, 6.8, 7.9, 8.6], "optB88-vdW": [-0.03, 0.81, 5.4, 6.7, 7.6], "RPBE": [0.09, 0.87, 4.6, 6.1, 7.1], "bonds_at_the_saddle": "C–H 1.48 Å", "log10_prefactor": 13.7}, {"step": "cyclo[C(CHCH2)CHCHCHCH]* → cyclo[C(CHCH)CHCHCHCH]* + H*", "rev-vdW-DF2": [0.07, 0.71, 6.8, 8.0, 8.8], "r²SCAN+rVV10": [-0.05, 0.63, 7.7, 8.7, 9.4], "optB88-vdW": [0.15, 0.82, 5.6, 7.0, 7.9], "RPBE": [0.12, 0.77, 6.1, 7.4, 8.3], "bonds_at_the_saddle": "C–H 1.47 Å", "log10_prefactor": 14.2}, {"step": "cyclo[C(CHCH)CHCHCHCH]* → cyclo[C(CHC)CHCHCHCH]* + H*", "rev-vdW-DF2": [0.06, 0.56, 8.6, 9.4, 10.0], "r²SCAN+rVV10": [0.03, 0.53, 8.9, 9.7, 10.3], "optB88-vdW": [0.1, 0.62, 8.0, 8.9, 9.6], "RPBE": [0.09, 0.58, 8.3, 9.2, 9.8], "bonds_at_the_saddle": "C–H 1.54 Å", "log10_prefactor": 14.3}, {"step": "cyclo[C(CHC)CHCHCHCH]* → cyclo[C(CHC)CCHCHCH]* + H*", "rev-vdW-DF2": [0.53, 1.11, 2.8, 4.6, 5.9], "r²SCAN+rVV10": [0.48, 1.11, 2.7, 4.6, 5.9], "optB88-vdW": [0.61, 1.22, 1.5, 3.6, 5.0], "RPBE": [0.58, 1.19, 1.9, 3.9, 5.3], "bonds_at_the_saddle": "C–H 1.56 Å", "log10_prefactor": 14.3}, {"step": "cyclo[CH2CHCHCHCHCH]* → C6H6* + H*", "rev-vdW-DF2": [-0.47, 0.44, 9.3, 9.9, 10.4], "r²SCAN+rVV10": [-0.54, 0.41, 9.6, 10.2, 10.6], "optB88-vdW": [-0.41, 0.54, 8.2, 9.0, 9.6], "RPBE": [-0.35, 0.55, 8.1, 9.0, 9.6], "bonds_at_the_saddle": "C–H 1.50 Å", "log10_prefactor": 13.8}, {"step": "cyclo[C(CHC)CCHCHCH]* → cyclo[C(CHC)CCCHCH]* + H*", "rev-vdW-DF2": [0.47, 1.09, 3.6, 5.5, 6.9], "r²SCAN+rVV10": [0.55, 1.16, 3.0, 5.0, 6.4], "optB88-vdW": [0.32, 1.01, 4.5, 6.3, 7.5], "RPBE": [0.08, 0.84, 6.3, 7.8, 8.8], "bonds_at_the_saddle": "C–H 1.49 Å", "log10_prefactor": 15.2}, {"step": "C6H6* → cyclo[CCHCHCHCHCH]* + H*", "rev-vdW-DF2": [0.56, 1.2, 2.2, 4.2, 5.7], "r²SCAN+rVV10": [0.47, 1.16, 2.6, 4.5, 5.9], "optB88-vdW": [0.62, 1.29, 1.2, 3.4, 4.9], "RPBE": [0.6, 1.26, 1.6, 3.7, 5.2], "bonds_at_the_saddle": "C–H 1.58 Å", "log10_prefactor": 14.7}, {"step": "cyclo[C(CHC)CCCHCH]* → CCHCHC(C)CHC*", "note": "Its top is the highest of several saddles.", "rev-vdW-DF2": [-0.96, 0.18, 11.5, 11.8, 12.0], "r²SCAN+rVV10": [-1.16, 0.16, 11.7, 11.9, 12.1], "optB88-vdW": [-0.8, 0.26, 10.6, 11.0, 11.3], "RPBE": [-0.69, 0.26, 10.6, 11.0, 11.3], "bonds_at_the_saddle": "C–C 1.81 Å", "log10_prefactor": 13.3}, {"step": "cyclo[CCHCHCHCHCH]* → cyclo[CCCHCHCHCH]* + H*", "rev-vdW-DF2": [0.26, 1.01, 3.8, 5.6, 6.9], "r²SCAN+rVV10": [0.37, 1.17, 2.1, 4.2, 5.7], "optB88-vdW": [0.09, 0.84, 5.6, 7.1, 8.1], "RPBE": [-0.25, 0.51, 9.1, 10.0, 10.7], "bonds_at_the_saddle": "C–H 1.23 Å", "log10_prefactor": 14.5}, {"step": "cyclo[CCCHCHCHCH]* → CCHCHCHCHC*", "rev-vdW-DF2": [-0.6, 1.0, 3.3, 5.1, 6.3], "r²SCAN+rVV10": [-0.85, 1.04, 2.9, 4.7, 6.0], "optB88-vdW": [-0.36, 1.08, 2.5, 4.4, 5.7], "RPBE": [-0.09, 1.03, 3.0, 4.8, 6.1], "bonds_at_the_saddle": "C–C 1.85 Å", "log10_prefactor": 13.9}, {"step": "CCHCHCHCHC* → CCHCHCHCC* + H*", "rev-vdW-DF2": [0.47, 1.58, -1.3, 1.4, 3.4], "r²SCAN+rVV10": [0.55, 1.74, -3.0, 0.0, 2.2], "optB88-vdW": [0.34, 1.5, -0.5, 2.1, 4.0], "RPBE": [0.12, 1.29, 1.7, 4.0, 5.5], "bonds_at_the_saddle": "C–H 1.41 Å", "log10_prefactor": 15.3}, {"step": "CCHCHCHCC* → CCHCHCHC* + C*", "rev-vdW-DF2": [-0.56, 0.9, 4.0, 5.6, 6.7], "r²SCAN+rVV10": [-0.75, 0.92, 3.8, 5.4, 6.6], "optB88-vdW": [-0.4, 1.0, 3.0, 4.8, 6.0], "RPBE": [-0.23, 1.04, 2.5, 4.4, 5.7], "bonds_at_the_saddle": "C–C 1.92 Å", "log10_prefactor": 13.5}, {"step": "2 H* → H2*", "times": "11/2", "rev-vdW-DF2": [0.96, 1.01, 4.0, 6.0, 7.3], "r²SCAN+rVV10": [1.18, 1.19, 2.2, 4.4, 6.0], "optB88-vdW": [0.88, 0.95, 4.7, 6.5, 7.8], "RPBE": [0.77, 0.93, 4.9, 6.7, 7.9], "bonds_at_the_saddle": "H–H 0.76 Å", "log10_prefactor": 14.9}, {"step": "H2* → H2(g)", "times": "11/2", "rev-vdW-DF2": [0.05, 0.05, 11.1, 11.0, 11.0], "r²SCAN+rVV10": [0.06, 0.06, 11.0, 10.9, 10.9], "optB88-vdW": [0.06, 0.06, 11.0, 10.9, 10.9], "RPBE": [-0.02, 0.0, 11.8, 11.6, 11.5], "log10_prefactor": 11.4}, {"step": "Ir* → Ir(s)", "reaction_energy_eV": {"rev-vdW-DF2": -1.83, "r²SCAN+rVV10": -1.93, "optB88-vdW": -1.73, "RPBE": -1.72}}]}, {"dose": "O2", "sum": "CCHCHC(C)CHC* + CCHCHCHC* + 69/4 O2(g) + C* → 13 CO2(g) + 3 H2O(g) + 11/2 O*", "steps": [{"step": "CCHCHC(C)CHC* → CCHCHCCHC* + C*", "rev-vdW-DF2": [0.07, 1.46, -2.2, 0.4, 2.3], "r²SCAN+rVV10": [-0.01, 1.42, -1.8, 0.8, 2.6], "optB88-vdW": [0.04, 1.51, -2.7, 0.1, 2.0], "RPBE": [0.05, 1.61, -3.8, -0.9, 1.2], "bonds_at_the_saddle": "C–C 2.71 Å", "log10_prefactor": 13.3}, {"step": "CCHCHCCHC* → CHCCHCHC* + C*", "rev-vdW-DF2": [0.17, 1.29, -0.2, 2.1, 3.8], "r²SCAN+rVV10": [0.1, 1.31, -0.5, 1.9, 3.6], "optB88-vdW": [0.2, 1.27, -0.1, 2.2, 3.9], "RPBE": [0.21, 1.31, -0.4, 1.9, 3.6], "bonds_at_the_saddle": "C–C 2.23 Å", "log10_prefactor": 13.4}, {"step": "CHCCHCHC* → CCHCHC* + CH*", "note": "Its lowest proposed path had no saddle. Any further barrier is the height of a pose on that path over the lowest one.", "rev-vdW-DF2": [-0.46, 3.3, 4.9, 6.1], "r²SCAN+rVV10": [-0.66, 0.95, 3.2, 4.9, 6.1], "optB88-vdW": [-0.28, 0.99, 2.8, 4.5, 5.8], "RPBE": [-0.27, 0.98, 2.9, 4.6, 5.8], "log10_prefactor": 13.2}, {"step": "CCHCHC* → CHCHC* + C*", "rev-vdW-DF2": [0.53, 1.65, -3.9, -0.9, 1.2], "r²SCAN+rVV10": [0.42, 1.69, -4.3, -1.3, 0.9], "optB88-vdW": [0.54, 1.65, -4.0, -0.9, 1.2], "RPBE": [0.57, 1.69, -4.3, -1.2, 0.9], "bonds_at_the_saddle": "C–C 2.13 Å", "log10_prefactor": 13.6}, {"step": "O2(g) → O2*", "times": "69/4", "rev-vdW-DF2": [-1.59, 0.0, 5.2, 5.1, 5.1], "r²SCAN+rVV10": [-1.55, 0.0, 5.2, 5.1, 5.1], "optB88-vdW": [-1.61, 0.0, 5.2, 5.1, 5.1], "RPBE": [-0.87, 0.0, 5.2, 5.1, 5.1]}, {"step": "O2* → 2 O*", "times": "69/4", "rev-vdW-DF2": [-2.37, 0.13, 11.9, 12.1, 12.3], "r²SCAN+rVV10": [-2.57, 0.22, 10.9, 11.3, 11.6], "optB88-vdW": [-2.37, 0.1, 12.2, 12.4, 12.5], "RPBE": [-2.16, 0.13, 11.8, 12.1, 12.2], "bonds_at_the_saddle": "O–O 1.68 Å", "log10_prefactor": 13.2}, {"step": "CCHCHCHC* + O* → CCHCH(O)CHC*", "rev-vdW-DF2": [0.71, 1.25, -1.2, 1.1, 2.8], "r²SCAN+rVV10": [0.72, 1.4, -2.8, -0.2, 1.6], "optB88-vdW": [0.77, 1.26, -1.2, 1.1, 2.7], "RPBE": [0.76, 1.26, -1.3, 1.0, 2.7], "bonds_at_the_saddle": "C–O 2.01 Å", "log10_prefactor": 12.1}, {"step": "CCHCH(O)CHC* → CCHCHO* + CHC*", "rev-vdW-DF2": [0.11, 0.87, 5.2, 6.7, 7.8], "r²SCAN+rVV10": [0.01, 0.9, 4.9, 6.5, 7.6], "optB88-vdW": [0.09, 0.84, 5.5, 7.0, 8.0], "RPBE": [-0.01, 0.87, 5.2, 6.8, 7.9], "bonds_at_the_saddle": "C–C 2.26 Å", "log10_prefactor": 14.4}, {"step": "CCHCHO* → CCHCO* + H*", "times": "2", "rev-vdW-DF2": [-0.08, 0.65, 7.9, 8.9, 9.6], "r²SCAN+rVV10": [-0.07, 0.68, 7.5, 8.5, 9.3], "optB88-vdW": [-0.04, 0.71, 7.1, 8.3, 9.1], "RPBE": [-0.16, 0.56, 8.8, 9.6, 10.2], "bonds_at_the_saddle": "C–H 1.46 Å", "log10_prefactor": 14.5}, {"step": "CCHCO* → CHC* + CO*", "times": "2", "rev-vdW-DF2": [-0.43, 0.69, 6.9, 8.1, 8.9], "r²SCAN+rVV10": [-0.61, 0.68, 7.0, 8.2, 9.0], "optB88-vdW": [-0.43, 0.67, 7.1, 8.3, 9.1], "RPBE": [-0.52, 0.69, 6.9, 8.2, 9.0], "bonds_at_the_saddle": "C–C 2.06 Å", "log10_prefactor": 14.2}, {"step": "CHCHC* + O* → CCHCHO*", "rev-vdW-DF2": [-0.27, 1.24, 0.0, 2.3, 3.9], "r²SCAN+rVV10": [-0.21, 1.4, -1.7, 0.9, 2.7], "optB88-vdW": [-0.34, 1.2, 0.5, 2.7, 4.2], "RPBE": [-0.44, 1.25, 0.0, 2.3, 3.9], "bonds_at_the_saddle": "C–O 2.19 Å", "log10_prefactor": 13.2}, {"step": "CHC* + O* → CHCO*", "times": "3", "rev-vdW-DF2": [-0.66, 1.32, -1.1, 1.3, 3.0], "r²SCAN+rVV10": [-0.48, 1.48, -2.9, -0.1, 1.8], "optB88-vdW": [-0.74, 1.29, -0.9, 1.5, 3.2], "RPBE": [-0.95, 1.3, -1.0, 1.5, 3.1], "bonds_at_the_saddle": "C–O 2.00 Å", "log10_prefactor": 12.9}, {"step": "CHCO* → CO* + CH*", "times": "3", "rev-vdW-DF2": [-1.31, 0.41, 9.4, 10.1, 10.6], "r²SCAN+rVV10": [-1.49, 0.37, 9.9, 10.5, 10.9], "optB88-vdW": [-1.3, 0.44, 9.2, 9.9, 10.4], "RPBE": [-1.37, 0.39, 9.6, 10.3, 10.8], "bonds_at_the_saddle": "C–C 1.66 Å", "log10_prefactor": 13.7}, {"step": "CH* → C* + H*", "times": "4", "rev-vdW-DF2": [0.47, 1.1, 2.6, 4.5, 5.8], "r²SCAN+rVV10": [0.37, 1.05, 3.2, 4.9, 6.2], "optB88-vdW": [0.5, 1.17, 1.9, 3.9, 5.3], "RPBE": [0.54, 1.17, 1.9, 3.9, 5.3], "bonds_at_the_saddle": "C–H 1.53 Å", "log10_prefactor": 14.2}, {"step": "C* + O* → CO*", "times": "8", "rev-vdW-DF2": [-1.25, 1.87, -6.5, -3.0, -0.6], "r²SCAN+rVV10": [-1.18, 2.06, -8.5, -4.7, -2.0], "optB88-vdW": [-1.36, 1.87, -6.5, -3.0, -0.6], "RPBE": [-1.66, 1.83, -6.0, -2.6, -0.3], "bonds_at_the_saddle": "C–O 1.82 Å", "log10_prefactor": 13.4}, {"step": "CO* + O* → CO2*", "times": "13", "rev-vdW-DF2": [0.8, 1.28, -0.9, 1.5, 3.2], "r²SCAN+rVV10": [0.99, 1.42, -2.3, 0.4, 2.2], "optB88-vdW": [0.75, 1.3, -1.0, 1.4, 3.0], "RPBE": [0.36, 1.35, -1.5, 1.0, 2.7], "bonds_at_the_saddle": "O–C 1.76 Å", "log10_prefactor": 12.8}, {"step": "CO2* → CO2(g)", "times": "13", "rev-vdW-DF2": [0.17, 0.17, 12.3, 12.5, 12.6], "r²SCAN+rVV10": [0.26, 0.26, 11.4, 11.7, 11.9], "optB88-vdW": [0.22, 0.22, 11.8, 12.0, 12.2], "RPBE": [-0.1, 0.0, 13.0, 13.1, 13.1], "log10_prefactor": 14.0}, {"step": "H* + O* → OH*", "times": "6", "rev-vdW-DF2": [0.26, 1.18, 1.0, 3.1, 4.6], "r²SCAN+rVV10": [0.29, 1.33, -0.6, 1.8, 3.5], "optB88-vdW": [0.25, 1.21, 0.7, 2.9, 4.4], "RPBE": [0.2, 1.17, 1.1, 3.2, 4.7], "bonds_at_the_saddle": "O–H 1.43 Å", "log10_prefactor": 13.5}, {"step": "2 OH* → H2O* + O*", "times": "3", "rev-vdW-DF2": [-0.49, 0.0, 13.0, 13.1, 13.1], "r²SCAN+rVV10": [-0.47, 0.0, 13.0, 13.1, 13.1], "optB88-vdW": [-0.48, 0.0, 13.0, 13.1, 13.1], "RPBE": [-0.58, 0.0, 13.0, 13.1, 13.1], "bonds_at_the_saddle": "O–H 1.23 Å, H–O 1.20 Å", "log10_prefactor": 13.1}, {"step": "H2O* → H2O(g)", "times": "3", "rev-vdW-DF2": [0.53, 0.53, 10.0, 10.8, 11.3], "r²SCAN+rVV10": [0.7, 0.7, 8.2, 9.3, 10.1], "optB88-vdW": [0.52, 0.52, 10.1, 10.9, 11.4], "RPBE": [0.08, 0.08, 13.0, 13.1, 13.1], "log10_prefactor": 15.5}]}, {"dose": "H2", "sum": "11/2 H2(g) + 11/2 O* → 11/2 H2O(g)", "steps": [{"step": "H2(g) → H2*", "times": "11/2", "rev-vdW-DF2": [-0.05, 0.0, 5.8, 5.7, 5.7], "r²SCAN+rVV10": [-0.06, 0.0, 5.8, 5.7, 5.7], "optB88-vdW": [-0.06, 0.0, 5.8, 5.7, 5.7], "RPBE": [0.02, 0.02, 5.8, 5.7, 5.7]}, {"step": "H2* → 2 H*", "times": "11/2", "rev-vdW-DF2": [-0.96, 0.06, 10.7, 10.8, 10.9], "r²SCAN+rVV10": [-1.18, 0.0, 11.3, 11.3, 11.3], "optB88-vdW": [-0.88, 0.07, 10.6, 10.7, 10.8], "RPBE": [-0.77, 0.16, 9.6, 9.9, 10.1], "bonds_at_the_saddle": "H–H 0.76 Å", "log10_prefactor": 11.3}, {"step": "H* + O* → OH*", "times": "11/2", "values": "as above"}, {"step": "OH* + H* → H2O*", "times": "11/2", "rev-vdW-DF2": [-0.23, 0.56, 7.7, 8.6, 9.3], "r²SCAN+rVV10": [-0.18, 0.68, 6.4, 7.5, 8.4], "optB88-vdW": [-0.23, 0.57, 7.5, 8.5, 9.2], "RPBE": [-0.38, 0.49, 8.4, 9.3, 9.8], "bonds_at_the_saddle": "O–H 1.48 Å", "log10_prefactor": 13.6}, {"step": "H2O* → H2O(g)", "times": "11/2", "values": "as above"}]}]}, "competing_reactions": {"fastest_steps_of_each_reactant_and_ligand": {"Ir(EtCp)(chd)*": [{"step": "Ir(EtCp)(chd)* → Ir(chd)* + (EtCp)*", "values": "as above"}, {"step": "Ir(EtCp)(chd)* → Ir(cyclo[CH2CHCHCHCHCH])(EtCp)* + H*", "rev-vdW-DF2": [-2.67, 0.52, 8.6, 9.6, 10.2], "r²SCAN+rVV10": [-2.94, 0.67, 7.0, 8.2, 9.1], "optB88-vdW": [-2.51, 0.51, 8.7, 9.6, 10.2], "RPBE": [-1.53, 0.06, 13.0, 13.1, 13.1], "bonds_at_the_saddle": "C–H 1.61 Å", "log10_prefactor": 14.1}, {"step": "Ir(EtCp)(chd)* → Ir(cyclo[C(CHCH3)CHCHCHCH])(chd)* + H*", "rev-vdW-DF2": [-2.99, 0.61, 8.1, 9.1, 9.9], "r²SCAN+rVV10": [-3.33, 0.62, 7.9, 9.0, 9.8], "optB88-vdW": [-2.77, 0.73, 6.8, 8.0, 9.0], "RPBE": [-1.42, 0.77, 6.4, 7.7, 8.7], "bonds_at_the_saddle": "C–H 1.44 Å", "log10_prefactor": 14.5}, {"step": "Ir(EtCp)(chd)* → Ir(EtCp)(chd)(g)", "rev-vdW-DF2": [1.29, 1.29, 5.0, 7.3, 9.0], "r²SCAN+rVV10": [1.71, 1.71, 0.5, 3.6, 5.8], "optB88-vdW": [1.39, 1.39, 3.9, 6.4, 8.2], "RPBE": [-0.55, 0.0, 13.0, 13.1, 13.1], "log10_prefactor": 18.7}], "O2*": [{"step": "O2* → 2 O*", "values": "as above"}, {"step": "O2* → O2(g)", "rev-vdW-DF2": [1.59, 1.59, 0.3, 3.2, 5.1], "r²SCAN+rVV10": [1.55, 1.55, 0.8, 3.6, 5.5], "optB88-vdW": [1.61, 1.61, 0.2, 3.0, 5.0], "RPBE": [0.87, 0.87, 8.0, 9.5, 10.5], "log10_prefactor": 17.2}], "H2*": [{"step": "H2* → H2(g)", "values": "as above"}, {"step": "H2* → 2 H*", "values": "as above"}], "(EtCp)*": [{"step": "(EtCp)* → cyclo[C(CHCH3)CHCHCHCH]* + H*", "values": "as above"}, {"step": "(EtCp)* + O* → cyclo[C(CHCH3)CHCHCHCH]* + OH*", "rev-vdW-DF2": [-0.3, 1.06, 3.0, 4.8, 6.0], "r²SCAN+rVV10": [-0.4, 1.13, 2.3, 4.2, 5.5], "optB88-vdW": [-0.25, 1.07, 3.0, 4.7, 6.0], "RPBE": [-0.16, 1.02, 3.4, 5.1, 6.3], "bonds_at_the_saddle": "C–H 1.43 Å, H–O 1.15 Å", "log10_prefactor": 14.1}], "chd*": [{"step": "chd* → cyclo[CH2CHCHCHCHCH]* + H*", "rev-vdW-DF2": [-0.48, 0.44, 9.2, 9.8, 10.3], "r²SCAN+rVV10": [-0.6, 0.4, 9.6, 10.2, 10.6], "optB88-vdW": [-0.42, 0.53, 8.2, 9.0, 9.6], "RPBE": [-0.35, 0.56, 7.9, 8.8, 9.4], "bonds_at_the_saddle": "C–H 1.48 Å", "log10_prefactor": 13.7}, {"step": "chd* → chd(g)", "rev-vdW-DF2": [2.53, 2.53, -7.9, -3.2, 0.0], "r²SCAN+rVV10": [2.96, 2.96, -12.5, -7.0, -3.3], "optB88-vdW": [2.38, 2.38, -6.3, -1.9, 1.1], "RPBE": [0.81, 0.81, 10.5, 11.9, 12.9], "log10_prefactor": 19.0}]}, "the_precursor_alone": {"about": "One dose and purge of the precursor on the clean face at 400 °C, in rev-vdW-DF2's simulation.", "gases_given_off_less_taken_up_per_nm2": {"H2(g)": 7.2, "Ir(EtCp)(chd)(g)": -1.4, "C6H6(g)": 0.3}, "left_on_each_nm2": {"CCHCHC(C)CHC*": 1.3, "CCHCHCHC*": 1.1, "CCHCHC*": 0.45, "C*": 0.38}, "one_of_its_routes": "Ir(EtCp)(chd)(g) → Ir(s) + C6H6(g) + CCHCHC(C)CHC* + 4 H2(g)", "steps": [{"step": "Ir(EtCp)(chd)(g) → Ir(EtCp)(chd)*", "values": "as above"}, {"step": "Ir(EtCp)(chd)* → Ir(chd)* + (EtCp)*", "values": "as above"}, {"step": "Ir(chd)* → Ir(cyclo[CH2CHCHCHCHCH])* + H*", "values": "as above"}, {"step": "(EtCp)* → cyclo[C(CHCH3)CHCHCHCH]* + H*", "values": "as above"}, {"step": "Ir(cyclo[CH2CHCHCHCHCH])* → Ir* + cyclo[CH2CHCHCHCHCH]*", "values": "as above"}, {"step": "cyclo[C(CHCH3)CHCHCHCH]* → cyclo[C(CHCH2)CHCHCHCH]* + H*", "values": "as above"}, {"step": "cyclo[C(CHCH2)CHCHCHCH]* → cyclo[C(CHCH)CHCHCHCH]* + H*", "values": "as above"}, {"step": "cyclo[C(CHCH)CHCHCHCH]* → cyclo[C(CHC)CHCHCHCH]* + H*", "values": "as above"}, {"step": "cyclo[C(CHC)CHCHCHCH]* → cyclo[C(CHC)CCHCHCH]* + H*", "values": "as above"}, {"step": "cyclo[CH2CHCHCHCHCH]* → C6H6* + H*", "values": "as above"}, {"step": "cyclo[C(CHC)CCHCHCH]* → cyclo[C(CHC)CCCHCH]* + H*", "values": "as above"}, {"step": "cyclo[C(CHC)CCCHCH]* → CCHCHC(C)CHC*", "values": "as above"}, {"step": "C6H6* → C6H6(g)", "rev-vdW-DF2": [2.29, 2.29, -6.0, -1.8, 1.1], "r²SCAN+rVV10": [2.73, 2.73, -10.8, -5.8, -2.3], "optB88-vdW": [2.04, 2.04, -3.4, 0.3, 2.9], "RPBE": [0.5, 0.5, 13.0, 13.1, 13.1], "log10_prefactor": 18.3}, {"step": "2 H* → H2*", "times": "4", "values": "as above"}, {"step": "H2* → H2(g)", "times": "4", "values": "as above"}, {"step": "Ir* → Ir(s)", "values": "as above"}]}, "by_thermodynamics": {"about": "Each reactant's most favourable overall reaction by itself or with the film, whatever its rate, among the calculated solids and this network's gases, by rev-vdW-DF2's free energy at 300 °C.", "Ir(EtCp)(chd)": {"reaction": "Ir(EtCp)(chd)(g) → Ir(s) + 35/4 C(s) + 17/4 CH4(g)", "electronic energy, and free energy at 200, 300 and 400 °C with each gas at 1 bar, in eV": {"rev-vdW-DF2": [-5.58, -7.75, -8.15, -8.54], "r²SCAN+rVV10": [-5.75, -7.93, -8.33, -8.71], "optB88-vdW": [-5.77, -7.94, -8.34, -8.73], "RPBE": [-4.66, -6.84, -7.24, -7.62]}, "agreement": "The functionals agree on the sign at 300 °C, where they differ by up to 1.10 eV, or 14% of its mean size."}, "O2": {"reaction": "Ir(s) + O2(g) → IrO2(s)", "electronic energy, and free energy at 200, 300 and 400 °C with each gas at 1 bar, in eV": {"rev-vdW-DF2": [-2.81, -1.81, -1.61, -1.41], "r²SCAN+rVV10": [-2.98, -1.98, -1.78, -1.58], "optB88-vdW": [-3.06, -2.06, -1.87, -1.67], "RPBE": [-1.8, -0.8, -0.61, -0.41]}, "agreement": "The functionals agree on the sign at 300 °C, where they differ by up to 1.26 eV, or 86% of its mean size."}, "H2": "none"}, "decomposition_in_the_gas": {"method": "Single points in Gaussian bases in our DFT code, on PBE0-D3(BJ) structures, for the single steps that a search with the learned potential OrbMol-v2 found likeliest. Saddles have transition-state theory's rates, and bonds that break without one a ceiling, from rejoining at every collision. The rates are for 10 Pa of the vapour in 100 Pa of N2, and are forward ones alone, so less is lost where the products rejoin. Surfaces, chains and routes of several steps aren't counted, and can be far faster. Against 5 measured rates of silanes' and aluminium alkyls' eliminations at high pressure, the rates were off by a mean factor of 18.1 in ωB97M-V, 19.8 in PBE0-D3(BJ) and 86.0 in r²SCAN-D4. As free-energy barriers, in ωB97M-V, 8 differences between them of over 0.2 eV (0.68 on average) were 29% off, and 100% had the right sign. So ωB97M-V missed our pass mark (tenfold, with differences under 50% off and 85% right in sign). No transition metal's rate was checked, nor the slowing at low pressure. These rates aren't in the simulation.", "Ir(EtCp)(chd)": {"fastest_at_400_°C": "Ir(EtCp)(chd) → Ir(cyclo[C(CH2)CHCHCHCH])(chd) + CH3", "doubts": ["A cyclic diene can pass its hydrogens to the metal and on to another ligand, or lose them as H2, in several steps, which the total lacks."], "log10 of a ceiling on the calculated channels' forward rate per second at 200, 300 and 400 °C": {"ωB97M-V": [-18.8, -12.1, -7.4], "PBE0-D3(BJ)": [-17.1, -10.7, -6.2], "r²SCAN-D4": [-13.6, -7.8, -3.8], "ωB97M(2)": [-19.1, -12.3, -7.6], "CCSD(T)": [-18.1, -11.6, -7.0]}}, "O2": {"fastest_at_400_°C": "O2 → 2 O", "log10 of a ceiling on the calculated channels' forward rate per second at 200, 300 and 400 °C": {"ωB97M-V": [-48.3, -38.7, -32.0], "PBE0-D3(BJ)": [-49.1, -39.4, -32.5], "r²SCAN-D4": [-51.4, -41.2, -34.1], "ωB97M(2)": [-47.9, -38.4, -31.7], "CCSD(T)": [-45.8, -36.6, -30.2]}}, "H2": {"fastest_at_400_°C": "H2 → 2 H", "log10 of a ceiling on the calculated channels' forward rate per second at 200, 300 and 400 °C": {"ωB97M-V": [-39.8, -31.6, -25.8], "PBE0-D3(BJ)": [-38.0, -30.1, -24.5], "r²SCAN-D4": [-39.4, -31.3, -25.6], "ωB97M(2)": [-39.8, -31.6, -25.8], "CCSD(T)": [-40.2, -31.9, -26.1]}}}}, "simulated_growth": {"about": "Simulated every 25 °C. Growth is the metal's atoms a nm² in the last cycle, and counts from 0.15. It's unlimited, as in chemical vapour deposition, if it's over 30 or if a dose of the precursor by itself still deposits over a quarter as much after 200 to 1,900 s of it, on the shared steps, which lack any traps or routes that this cycle's add. That deposit may then still be changing, by tenfold or more. What one reactant deposits otherwise is named at about that share, and etching is a net loss of the metal. Such rates assume an endless supply of gas. Self-limited growth needn't be saturated, since the cycle may clear the residues that stop a reactant by itself. A window is where growth is self-limited, the metal's share of the deposit is within 9 at.% of the film's, the precursor doesn't go on depositing with its residues, and no foreign solid is named. One is named only if it's favoured at the end of every dose (in unlimited growth, of the precursor's), among the elements and the incomplete set of compounds, nearly all binary, that were calculated. The face also has to hold over one atom a nm² of each of its foreign elements, even if only in whole ligands, so a solid may be favoured within a window too. Of several, the one that gains most for each of its atoms is named, though another may be more stable. All four functionals put every checked deposition from a halide, a carbonyl or RuO4 too far uphill, by about half of its enthalpy's mean size, so a lack of growth, or etching, may be false even where they agree.", "doubt": "The precursor's carbon has no sink in the model's main runs, so any that stays shuts the face, and limits the growth by assumption. A lack of deposition by the precursor alone, or a window's upper end, is therefore no sign that it's stable. In the other limit, if its carbon can also become graphite with no barrier, which may be too easy, the precursor alone first goes on depositing at 350 °C in rev-vdW-DF2. Only bare C atoms and chains become graphite, so any other fragments can jam the face, and delay that by over 100 K. IrO2 or IrO3 leaves as fast as its vapour pressure in the model allows at 325 to 650 °C in rev-vdW-DF2; 500 to 650 °C in r²SCAN+rVV10; 325 to 650 °C in optB88-vdW. That rate is an upper bound, and the pressure can be several powers of ten off, so any etching, onset or end of growth there is unsure. Up to 400 °C the film is etched as IrO3 in only some functionals (375 to 400 °C in rev-vdW-DF2; 400 °C in optB88-vdW; 50 to 400 °C in RPBE), so that may be their error. At 50 °C that gas's vapour pressure is about 1e-21 Pa in rev-vdW-DF2, 1e-30 Pa in r²SCAN+rVV10, 1e-22 Pa in optB88-vdW and 1e2 Pa in RPBE. Whether rev-vdW-DF2 has a window rests on which adsorbates are assumed to crowd each other.", "rev-vdW-DF2": {"outcomes": {"50 °C": "no growth of Ir", "75 °C": "no growth of Ir, with solid C favoured", "100 to 200 °C": "no growth of Ir", "225 °C": "no growth of Ir, with solid C favoured", "250 °C": "self-limited growth, with solid C favoured", "275 to 350 °C": "self-limited growth", "375 to 650 °C": "etching"}, "°C": [100, 150, 200, 250, 300, 350, 400], "Ir in a cycle": [0, 0, 0.0052, 0.44, 1.3, 0.87, -5.5], "Ir from the precursor alone, with no sink for its carbon": [0, 0, 0, 0, 0, 0, 0], "Ir from the precursor alone, if its residues can form solids, and its carbon graphite, with no barrier": [0, 0, 0, 0, 0, 0.45, 3.6], "still_changing_in_the_last_cycle": "50 °C", "C left in broken ligands by its first dose": [16, 17, 17, 16, 17, 17, 17], "at_225_°C_where_the_cycles_give_no_growth": {"left_on_each_nm2": {"CCHCHC(C)CHC*": 1.4, "CCHCHC*": 1.3, "C*": 0.083, "CH*": 0.078}, "most_limiting_step": "CCHCHC(C)CHC* → CCHCHCCHC* + C*, in the dose and purge of O2. Its barrier on the bare face is 1.46 eV. Made ten times faster both ways, it raises the growth a few cycles later from 0.12 to 0.32, the most of 58 tried that pile up no residue. Over the last 20 of 200 more cycles the mean growth is 0.3 with that haste, and 0.12 without."}}, "r²SCAN+rVV10": {"outcomes": {"50 to 200 °C": "no growth of Ir", "225 to 550 °C": "self-limited growth", "575 to 650 °C": "etching"}, "°C": [100, 150, 200, 250, 300, 350, 400], "Ir in a cycle": [0, 0, 0, 0.64, 1.5, 1.5, 1.5], "Ir from the precursor alone, with no sink for its carbon": [0, 0, 0, 0, 0, 0, 0], "Ir from the precursor alone, if its residues can form solids, and its carbon graphite, with no barrier": [0, 0, 0, 0, 0, 0, 2.2], "C left in broken ligands by its first dose": [17, 17, 18, 17, 17, 18, 18], "at_200_°C_where_the_cycles_give_no_growth": {"left_on_each_nm2": {"CCHCHC(C)CHC*": 2.4, "CCHCHCHCCHC*": 0.32}, "most_limiting_step": "The face is still slowly filling with C, of which the doses remove less than they bring."}}, "optB88-vdW": {"outcomes": {"50 to 75 °C": "no growth of Ir", "100 to 150 °C": "no growth of Ir, with solid C favoured", "175 °C": "no growth of Ir", "200 °C": "no growth of Ir, with solid C favoured", "225 to 275 °C": "self-limited growth, with solid C favoured", "300 to 375 °C": "self-limited growth", "400 to 650 °C": "etching"}, "°C": [100, 150, 200, 250, 300, 350, 400], "Ir in a cycle": [0, 0, 0.022, 0.6, 1.8, 1.6, -0.33], "Ir from the precursor alone, with no sink for its carbon": [0.018, 0, 0, 0, 0, 0, 0], "Ir from the precursor alone, if its residues can form solids, and its carbon graphite, with no barrier": [0.018, 0, 0, 0, 0, 0.87, 4.6], "C left in broken ligands by its first dose": [10, 15, 17, 17, 18, 18, 18], "at_200_°C_where_the_cycles_give_no_growth": {"left_on_each_nm2": {"CCHCHC(C)CHC*": 2.4, "CCHCHCHCCHC*": 0.072}, "most_limiting_step": "cyclo[C(CHC)CCHCHCH]* → cyclo[C(CHC)CCCHCH]* + H*, in the dose and purge of Ir(EtCp)(chd). Its barrier on the bare face is 1.01 eV. Made ten times faster both ways, it raises the growth a few cycles later from 0.022 to 0.11, the most of 50 tried that pile up no residue. Over the last 20 of 200 more cycles the mean growth is 0.11 with that haste, and 0.022 without."}}, "RPBE": {"outcomes": {"50 to 650 °C": "etching"}, "°C": [100, 150, 200, 250, 300, 350, 400], "Ir in a cycle": [-40, -280, -1300, -4600, -12000, -26000, -49000], "Ir from the precursor alone, with no sink for its carbon": [0, 0, 0, 0, 0, 0, 0], "Ir from the precursor alone, if its residues can form solids, and its carbon graphite, with no barrier": [0, 0, 0, 0, 0, 0, 0], "C left in broken ligands by its first dose": [0, 0, 0, 0, 0, 0, 0]}, "rev-vdW-DF2, if every adsorbate crowds every other": {"50 °C": "no growth of Ir, with solid IrO2 favoured", "75 to 125 °C": "no growth of Ir, with solid C favoured", "150 °C": "no growth of Ir", "175 to 275 °C": "no growth of Ir, with solid C favoured", "300 to 350 °C": "self-limited growth, with solid C favoured", "375 to 500 °C": "etching, with solid C favoured", "525 to 650 °C": "etching"}}, "one_simulated_cycle": {"about": "Cycle 3 of rev-vdW-DF2's simulation at 325 °C, on each nm². Only the largest amounts are given.", "doses": [{"dose": "Ir(EtCp)(chd)", "gases_given_off_less_taken_up": {"H2(g)": 7.3, "Ir(EtCp)(chd)(g)": -1.4, "C6H6(g)": 0.19}, "left_after_its_purge": {"CCHCHC(C)CHC*": 1.5, "CCHCHCHC*": 1.3, "C*": 0.18, "CCHCHC*": 0.14}}, {"dose": "O2", "gases_given_off_less_taken_up": {"O2(g)": -24, "CO2(g)": 17, "H2O(g)": 4.2, "IrO3(g)": 0.12, "H2(g)": 0.021}, "left_after_its_purge": {"O*": 8.7}}, {"dose": "H2", "gases_given_off_less_taken_up": {"H2O(g)": 8.7, "H2(g)": -8.7}, "left_after_its_purge": {}}]}, "simulated_window_up_to_400_°C": {"rev-vdW-DF2": "275 to 350 °C", "r²SCAN+rVV10": "225 to 400 °C", "optB88-vdW": "300 to 375 °C", "RPBE": "none", "agreement": "The functionals disagree on whether there is one.", "rev-vdW-DF2, if every adsorbate crowds every other": "none", "rev-vdW-DF2, if the steps whose tops weren't found have no barrier": "275 to 350 °C", "what the precursor's own deposition leaves of each window if its carbon can also become graphite with no barrier": {"rev-vdW-DF2": "275 to 325 °C", "r²SCAN+rVV10": "225 to 375 °C", "optB88-vdW": "300 to 325 °C"}, "caveat": "Within rev-vdW-DF2's window, a long dose of the precursor by itself favours solid C. It might go on decomposing on that solid, which the model can't show, so a real window may end far lower.", "solids_within_a_cycle": "At 325 °C rev-vdW-DF2 favours solid C after Ir(EtCp)(chd), by 0.67 eV an atom; and IrO2 after O2, by 0.40 eV an atom. The model keeps such atoms on top, for another dose to remove, so a real film may be less pure, or that solid.", "self-limited growth, without the window's other conditions": {"rev-vdW-DF2": "250 to 350 °C", "r²SCAN+rVV10": "225 to 400 °C", "optB88-vdW": "225 to 375 °C", "RPBE": "none"}}}